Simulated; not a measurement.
{"formula": "Tl2RhF5", "space_group": "C2/c", "property": "refractive index and optical absorption", "method": {"name": "r²SCAN by independent particles, moved to HSE06's gap, without excitons, local fields, phonons or spin–orbit coupling", "program": "our DFT code"}, "notes": ["If this gap lies between the filled and the empty d levels of Rh, excitations within that shell can absorb light far below it.", "The onsets share the error of HSE06's gap. In our tests on 13 compounds of Ru, Rh or Os without moments, to which it gave under 2.3 eV, HSE06's gap was always wider than the measured one, by 0.35 eV on average.", "In our tests on five halides of Tl or Pb, HSE06's gap with the coupling was 0.4 to 1.0 eV narrower than the measured one.", "The remaining notes are on the crystal's structure and ground state.", "In our tests on compounds of Rh, Ir, Pd, Pt or Au with oxygen or a halogen, the gap in r²SCAN was typically 30 to 50% narrower than HSE06's, which may itself be too wide."], "caution": "Some of these results are doubtful; see the notes after them.", "values": {"refractive_index_at_long_wavelengths": 1.89, "electronic_permittivity": 3.59, "refractive_index_at_589_nm": 1.96, "refractive_index_at_589_nm_by_polarisation": {"perpendicular to the bc plane": 1.9, "along b": 1.93, "along c": 2.03}, "birefringence_at_long_wavelengths": 0.086, "birefringence_at_589_nm": 0.13, "abbe_number": 18, "onset_of_direct_absorption_at_1_per_μm_eV": 3.11, "onset_above_band_gap_eV": 0.17, "onset_of_direct_absorption_at_10_per_μm_eV": 3.52, "direct_absorption_at_589_nm_per_μm": 0, "efficiency_of_an_ideal_solar_cell_0.5_μm_thick_by_direct_absorption_percent": 3.4}, "structure": {"cell": {"a": 13.608, "b": 6.192, "c": 7.565, "beta": 121.21}, "sites": [["Tl", "8f", 0.1641, 0.4989, 0.4804], ["Rh", "4a", 0, 0, 0], ["F", "4e", 0, 0.8843, 0.25], ["F", "8f", 0.0486, 0.2918, 0.1193], ["F", "8f", 0.1607, 0.1014, 0.6229]], "relaxed_in": "r²SCAN", "starting_structure": "a guess, made by putting other elements into another crystal's structure, and relaxing or resizing it with learned potentials"}, "ground_state": {"method": "r²SCAN", "program": "our DFT code", "energy_above_hull_meV_per_atom": 2, "magnetic_order": "none"}, "notes_on_the_results": {"notes": ["The shift to HSE06's gap, of 1.62 eV, is probably set by d or f levels. It would then be false for the other transitions, and this spectrum far from the real one.", "Every transition is moved up by 1.62 eV, which makes the least direct gap 2.94 eV, as in HSE06. That is also its band gap.", "The transition across r²SCAN's least direct gap, at Γ, is forbidden or nearly so: its Kane energy 2|p|²/m is under 0.01 eV. The first transition at that point whose mean Kane energy is 1 eV or more lies 2.36 eV higher.", "Some polarisation reaches 1 per μm at 3.08 eV, and at 3.19 eV all of them do, a spread of 0.11 eV. The first polarisation lies at 52° from c and the last at 10° from a, 79° apart.", "Up to 10 eV, the mean ε₂, smoothed by 0.1 eV, has 5 peaks, of which the lowest in energy and the most prominent are 1.3 at 3.6 eV, 2.6 at 6.0 eV, 6.0 at 8.0 eV and 5.6 at 8.8 eV.", "Sunlight (AM1.5G) offers 2.2 mA/cm² above the band gap of 2.94 eV, of which a film 500 nm thick on a mirror, with no reflection at its front, absorbs 1.4. With only the radiative loss of a perfect absorber with that gap, a film's efficiency would be 3.4%. That is as uncertain as the absorption near the edge.", "The shift exceeds the gap that it corrects, so the strength of the absorption near the edge is uncertain. If p, d or f levels of Tl form a band edge, spin–orbit coupling mixes them, which can brighten a weak or forbidden transition, though not one that parity forbids, and can shrink the spread between polarisations.", "The remaining notes are on the crystal's structure and ground state.", "An estimate puts this formula's other structure higher. It rests on a stored DFT result in VASP's r²SCAN, shifted by a fit to the scale of our DFT code's r²SCAN. Only the shift depends on a structure that a learned potential relaxed."], "on_the_method": {"known_error": "In our test on pyrite, in which so large a shift was set by d levels, this method put the edge of absorption over 1 eV too high."}}, "run_times": {"this_property": ["Our DFT code, HSE06 single point with band energies (16 atoms, 60 k-points, bands at 6 k-points): 36 s on 16 vCPUs (Intel Xeon).", "Our DFT code, r²SCAN single point with independent-particle optics (16 atoms, 72 k-points, 36-point k-mesh for the optics, 144 bands, k·p interpolation between the k-points): 87 s on 4 vCPUs (Intel Xeon).", "Our DFT code, r²SCAN single point with independent-particle optics (16 atoms, 72 k-points, 1 k-point for the optics, 32 empty bands): 33 s on 4 vCPUs (Intel Xeon).", "Together these used 18 vCPU-minutes."]}}